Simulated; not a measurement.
{"formula": "Ba3GaAs3", "space_group": "Cmce", "property": "spin–orbit splittings at the band edges", "method": {"name": "r²SCAN with spin–orbit coupling", "program": "dft", "known_error": "In our tests on 11 semiconductors with no atom heavier than tellurium, r²SCAN's split-off energies were typically 5% under the measured ones (in Carrier and Wei, arXiv:cond-mat/0403409), while its gaps are usually too narrow, and its spin splittings have had only one test against measurement (Sakano et al., arXiv:1205.3005)."}, "notes": ["The bands, and so the gap, were made self-consistent with spin–orbit coupling, with no atom moved.", "The crystal has an inversion, which with time reversal keeps every level twofold, so no band's spins are split."], "caution": "The crystal's structure or ground state is in some doubt; see the notes after the results.", "structure": {"cell": {"a": 19.939, "b": 6.829, "c": 13.324}, "sites": [["Ba", "8f", 0, 0.1783, 0.1494], ["Ba", "16g", 0.1748, 0.1925, 0.8708], ["Ga", "8d", 0.4153, 0, 0], ["As", "8f", 0, 0.2002, 0.4022], ["As", "16g", 0.1577, 0.1953, 0.6185]], "relaxed_in": "r²SCAN+rVV10", "starting_structure": "a calculated one from the Alexandria database"}, "values": {"r²SCAN_gap_without_the_coupling_eV": 0.8, "r²SCAN_gap_with_the_coupling_eV": 0.75, "valence_top_at": "Γ", "conduction_bottom_at": "Γ", "valence_spin_splitting_meV": 0, "valence_spin_splitting_coefficient_α_eV_Å": 0, "conduction_spin_splitting_meV": 0, "conduction_spin_splitting_coefficient_α_eV_Å": 0}, "ground_state": {"method": "r²SCAN+rVV10", "program": "dft", "energy_above_hull_meV_per_atom": 0, "magnetic_order": "none"}, "notes_on_the_results": {"notes": ["Without the coupling, neither edge is a threefold level that lies clear of the other bands, so no split-off energy is given.", "The remaining notes are on the crystal's structure and ground state.", "At its size, the gap in r²SCAN+rVV10 is typically 20 to 40% too narrow, by our tests, and can be under half the real one."]}, "run_times": {"this_property": ["r²SCAN single point (28 atoms, 12 k-points): 31 s on 4 vCPUs (Intel Xeon).", "r²SCAN single point (28 atoms, 48 k-points): 35 s on 16 vCPUs (Intel Xeon).", "r²SCAN single point with band energies, 2 runs (28 atoms, 45 k-points): 12 s (bands at 8 k-points) and 1.7 min (bands at 49 k-points) on 16 vCPUs.", "r²SCAN+SOC single point with band energies (28 atoms, 16 k-points, with a search for the band edges over many further k-points): 53 s on 16 vCPUs (AMD EPYC).", "Together these used 55 vCPU-minutes."]}}